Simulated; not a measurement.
{"film": "amorphous In–Zn oxide (In:Zn = 1:3)", "defect": "an oxygen vacancy", "method": "Plane-wave PAW DFT in VASP 6.6.1, with the potentials In_d, Ga_d_GW, Zn, O and H, at 450 eV, in a periodic amorphous cell of about 72 metal atoms, made self-consistent at the one k-point (¼, ¼, ¼). Each run begins with a rough one in PBEsol, which in a charged cell gives a BRMIX warning, as it starts from neutral atoms. Every run is a single point at a structure that r²SCAN relaxed in our DFT code, in a cell that a learned potential had quenched. A defect's structure is a minimum from a search about one site. It needn't be the lowest there, nor its charge the stable one. The cell has one defect for about 100 O, and a uniform background cancels any charge. Its O are matched to the perfect film's by the least movement, which also names any vacant site, and a distance from the defect is from the nearest of that site and its H. r²SCAN and LAK are meta-GGAs, and HSE06 is a screened hybrid. A quadrupole coupling, as NMR sees it, is C_Q = eQV_zz/h, where V_zz is the largest principal value in size of the electric field gradient at the nucleus, with the atoms at rest and no spin. η is that tensor's asymmetry, from 0 to 1, and near 1 the sign of C_Q means little. Q is 2.85783 for ²H, −25.58 for ¹⁷O, 772 for ¹¹⁵In, 107 for ⁷¹Ga and 122 for ⁶⁷Zn, in mb (Pyykkö, Mol. Phys. 116, 1328, 2018), the last good to 8%. The cores are frozen, so their polarisation is left out. The atoms described are any H, any hydroxyl's O, the nearest metal to any H on metal and, where electrons are trapped, the nearby metal or pair of metals whose spheres gain most s electrons in r²SCAN. Beside an H, those must also match the metals that hold the electrons in our DFT code. If that leaves no O or no metal, the most changed one is added, which is that within 4 Å whose 1s level the defect moves most, up or down. In, Ga and Zn count as bonded to O within 2.65, 2.35 and 2.5 Å, and to H within 2.45, 2.2 and 2.25, and H to O within 1.3.", "film's_making": "The film is modelled by 7 cubic, periodic and stoichiometric cells of 153 atoms, with no surface and no hydrogen of their own. A learned potential cooled each from a melt, at 30 K/ps from 1,900 to 700 K, at no pressure. Most compositions were cooled more slowly, but those like this one then tend to crystallise. 3 more of this film's cells were dropped for beginning to crystallise. r²SCAN relaxed the cells to zero pressure, though a cube keeps a shear stress of about 1 GPa, and aged them: it put a vacancy (neutral, and +2) or a proton at each O, or a hydride beside each metal atom, relaxed, undid that and relaxed again, and kept any form that was over 0.04 eV lower with no O–O or metal–metal bond. A wider search can still find lower ones. A sputtered or ALD film isn't made so, and its structure may differ.", "known_errors": "Against PySCF's r²SCAN with all electrons in 11 small molecules, the gradients at In, Ga and Zn were on average 10 to 12% too small with the usual potentials, and 2 to 4% with semicore ones, which free the next s and p shells. With either they were about 4% too small at O, and 3% too large at H. In four cells of amorphous InGaZnO₄, semicore potentials raised In's by 10%, Ga's by 9% and Zn's by 4%. No value here is corrected for that. In five defects' cells with the usual potentials, a cutoff of 600 eV or four k-points moved an element's in r²SCAN by under 1% on average. No larger cell was tried, and no second code has repeated a film.", "lab_check": "Against seven measured couplings of Zn, Ga and O in crystalline oxides and hydroxides, r²SCAN's median miss was 20%, which misses our bar of 15%, LAK's 20% and HSE06's 18%. r²SCAN's were 20 to 26% too small at three Ga, 43% at the one Zn, and up to 17% too large at three O. With semicore potentials, which we tried afterwards, its median miss was 18%. We found none at In or H, or in a film.", "series": "Quadrupole couplings: oxygen vacancies in amorphous In–Zn oxide (In:Zn = 1:3)", "cell": {"name": "cell 1, site 91", "atoms_with_no_defect": "In18 Zn54 O81", "side_Å": 12.35, "film's_density_g/cm³": 6.03}, "charge": "0", "metals_about_the_vacant_site_in_the_perfect_film": "InZn3", "atoms_within_4_Å_of_the_defect_or_described_below,_by_their_numbers_in_this_cell,_xyz_in_Å": "the vacant site: 0.00 0.00 0.00; Zn 59: 0.06 0.13 -1.68; In 14: 1.61 -0.86 0.53; Zn 51: 0.26 1.89 0.23; O 75: -0.93 1.18 1.51; Zn 47: -2.18 -0.01 0.51; O 100: -0.93 2.02 -1.43; O 104: -1.97 -1.91 0.63; O 108: 0.32 -1.55 2.34; O 85: -1.04 -1.33 -2.49; Zn 25: -1.09 -2.64 -0.98; Zn 40: 0.06 0.22 3.03; O 146: 1.33 0.52 -3.03; O 131: 3.36 0.35 -0.39; O 102: 1.76 2.92 -0.06; O 101: -3.39 -0.01 -1.16; O 148: 2.57 -2.52 -0.57; Zn 54: -1.75 -1.80 2.83; Zn 37: -2.92 1.94 -1.51; O 141: 3.16 -0.88 2.09", "about_this_form": ["In r²SCAN this form's highest filled level lies over the conduction edge or within 0.3 eV of it, so in a larger cell the band may take its electrons.", "Zn 51 gains under 0.2 e of Bader charge in our DFT code's r²SCAN, or a tenth of the two trapped electrons, so it isn't counted as sharing them."], "nuclei": [{"nucleus": "¹⁷O of atom 131", "is": "the most changed O within 4 Å", "neighbours_(and_how_many_O_each_metal_has)": "Zn at 1.88 Å (4 O), Zn at 2.02 Å (5 O), Zn at 2.06 Å (4 O), In at 2.32 Å (4 O)", "from_the_defect_Å": 3.4, "in_the_perfect_film": "Zn at 1.88 Å (4 O), Zn at 2.07 Å (5 O), Zn at 2.14 Å (4 O), In at 2.22 Å (5 O)", "moved_from_there_Å": 0.19, "in_the_perfect_film_in_r²SCAN": {"C_Q_MHz": 2.88, "η": 0.35}, "C_Q_MHz": {"r²SCAN": -2.83, "LAK": -2.71, "HSE06": -2.97}, "η": {"r²SCAN": 0.54, "LAK": 0.47, "HSE06": 0.44}}, {"nucleus": "¹¹⁵In of atom 14", "is": "a metal with a share of the trapped electrons", "neighbours": "O at 2.20, 2.21, 2.32 and 2.32 Å; nearest metal Zn at 2.87 Å", "from_the_defect_Å": 1.9, "in_the_perfect_film": "O at 2.13, 2.15, 2.17, 2.18 and 2.22 Å; nearest metal Zn at 3.05 Å", "moved_from_there_Å": 0.32, "s_electrons_gained_in_r²SCAN": 0.13, "in_the_perfect_film_in_r²SCAN": {"C_Q_MHz": 205, "η": 0.39}, "C_Q_MHz": {"r²SCAN": -208, "LAK": -226, "HSE06": -234}, "η": {"r²SCAN": 0.78, "LAK": 0.7, "HSE06": 0.76}}, {"nucleus": "⁶⁷Zn of atom 51", "is": "a metal that gains s electrons but holds little of the trapped ones", "neighbours": "O at 1.85, 1.89 and 2.04 Å; nearest metal Zn at 2.61 Å", "from_the_defect_Å": 1.92, "in_the_perfect_film": "O at 1.90, 1.94, 2.02 and 2.06 Å; nearest metal Zn at 2.80 Å", "moved_from_there_Å": 0.14, "s_electrons_gained_in_r²SCAN": 0.05, "in_the_perfect_film_in_r²SCAN": {"C_Q_MHz": 26.4, "η": 0.47}, "C_Q_MHz": {"r²SCAN": 38.4, "LAK": 38.3, "HSE06": -40.0}, "η": {"r²SCAN": 0.98, "LAK": 0.99, "HSE06": 0.94}}], "other_atoms_within_4_Å": {"columns": "the atom (and its neighbours), its distance from the defect in Å, C_Q in MHz in the perfect film in r²SCAN, the same here in r²SCAN, LAK and HSE06, and η here in r²SCAN", "rows": ["Zn 59 (3 O, was 4 O) 1.68 20.9 16.8 16.9 16.9 0.74", "O 75 (Zn4) 2.13 1.38 3.06 2.89 3.19 0.17", "Zn 47 (4 O) 2.24 14.6 20.6 21.0 20.9 0.76", "O 100 (Zn5, was Zn4) 2.64 -1.65 -2.91 -2.74 -2.93 0.85", "O 104 (Zn4) 2.81 -2.16 2.36 2.20 2.44 0.62", "O 108 (InZn3) 2.82 3.48 3.14 2.95 3.19 0.48", "O 85 (InZn3) 3.01 2.01 2.19 2.08 -2.24 0.98", "Zn 25 (4 O) 3.02 21.4 21.5 22.0 21.7 0.14", "Zn 40 (4 O) 3.04 24.4 -17.7 -18.0 -18.3 0.95", "O 146 (InZn2) 3.35 5.16 5.11 4.74 5.40 0.69", "O 102 (Zn3) 3.41 3.86 4.34 4.00 4.52 0.69", "O 101 (In2Zn2) 3.58 -3.61 3.70 -3.50 3.90 0.97", "O 148 (In2Zn2) 3.64 4.26 3.56 3.24 3.83 0.33", "Zn 54 (5 O) 3.79 13.9 15.2 15.6 15.4 0.28", "Zn 37 (4 O) 3.82 -21.6 -20.8 -21.2 -21.8 0.66", "O 141 (InZn3) 3.89 2.78 2.66 2.58 2.73 0.54"]}, "run_times": ["r²SCAN ground state, with core levels and field gradients, in VASP, 2 runs (152 to 153 atoms): 441 to 464 s each on 16 vCPUs (AMD EPYC).", "LAK ground state, with core levels and field gradients, in VASP (152 atoms): 436 s on 16 vCPUs (Intel Xeon).", "HSE06 ground state, with core levels and field gradients, in VASP (152 atoms): 3,030 s on 16 vCPUs (AMD EPYC)."]}